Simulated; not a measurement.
{"formula": "CrFeCoGe", "space_group": "Imm2", "property": "surface energy and work function", "of": {"face": "(0 1 1)", "terminations": ["Co, with Cr at 0.83 Å beneath it as cut", "Ge, with Fe at 0.85 Å beneath it as cut"]}, "method": {"name": "r²SCAN on a slab", "program": "dft", "known_error": "In our r²SCAN tests on four faces of Fe and Ni, work functions were 0.25 to 1.0 eV too low, and Fe's mean surface energy matched measurement; other magnets' are untested."}, "notes": ["Those differ slightly, which adds to the error of any difference between the runs, and can by itself fail a check.", "The slab was started in the crystal's magnetic order, and no other was tried at the face.", "The surface stress is rough: in our test on one face of a metal, it went from 0.8 to 1.9 N/m with the mesh and the thickness.", "The moments are sizes, for each element's outermost atoms, however deep those lie. Each is within a sphere whose radius is about 0.4 of its atom's shortest bond, so a change in that bond at the face changes the value by that alone.", "The cut breaks 21.0 Co–Ge (2.47 to 2.51 Å), 14.0 Cr–Ge (2.78 Å), 14.0 Fe–Co (2.78 Å), 7.0 Cr–Co (2.48 Å), 7.0 Cr–Fe (2.54 Å) and 7.0 Fe–Ge (2.46 Å) bonds per nm², for the two new faces together.", "The slab's two sides differ, so its energy and stress are their means, and any pair of numbers is in the order of the terminations.", "The slab is bare and stoichiometric. A learned potential (PET-OMat) chose its cut and starting positions, from which r²SCAN relaxed it, with its middle held. A reconstruction may have been missed, and no other thickness was tried.", "The remaining notes are on the crystal's structure and ground state.", "r²SCAN puts the magnetic metals Cr, Fe and Co too low in energy beside many of their compounds, so one that has been made can seem unstable, most of all where that element is among its competing phases.", "r²SCAN can give a metal moments that are too large, or that the real one lacks, and can choose the wrong order."], "caution": "Some of these results are doubtful; see the notes after them.", "structure": {"cell": {"a": 3.927, "b": 3.932, "c": 6.109}, "sites": [["Cr", "2a", 0, 0, 0], ["Fe", "2b", 0, 0.5, 0.2629], ["Co", "2b", 0, 0.5, 0.7514], ["Ge", "2a", 0, 0, 0.5062]], "relaxed_in": "r²SCAN", "starting_structure": "a calculated one from the Materials Cloud three-dimensional crystals database, as copied in the data set Massive Atomic Diversity", "slab": {"atoms": 32, "thickness_A": 13.2, "surface_cell": {"a": 3.93, "b": 7.27, "gamma": 90.0}}}, "values": {"mean_surface_energy_J_per_m2": 2.32, "work_function_eV": [4.4, 5.08], "mean_tensile_surface_stress_averaged_over_directions_N_per_m": 0.8, "outer_atoms_move_out_from_slab_middle_A": [{"Co": -0.04}, {"Ge": -0.11}], "moment_within_spheres_of_topmost_atoms_μB": [{"Co": 1.75, "Cr": 2.66, "Fe": 2.0}, {"Co": 1.25, "Cr": 2.33, "Fe": 2.05}], "their_moment_within_spheres_in_the_crystal_μB": [{"Co": 1.16, "Cr": 2.34, "Fe": 1.6}, {"Co": 1.16, "Cr": 2.34, "Fe": 1.6}]}, "ground_state": {"method": "r²SCAN", "program": "dft", "energy_above_hull_meV_per_atom": 166, "magnetic_order": "antiferromagnetic"}, "notes_on_the_results": {"notes": ["Another cut of this face gives 2.13 J/m², as the mean of its two sides.", "Another cut of this face, which the learned potential puts about as low or lower, wasn't calculated to the end or failed a check.", "The remaining notes are on the crystal's structure and ground state.", "The crystal's relaxation began in space group F-43m with 4 atoms in the primitive cell, and didn't keep that symmetry.", "Against the structure on which the magnetic orders were first compared, the lowest one's relaxation strains the crystal by up to 7.4% and shifts atoms by up to 0.04 Å."]}, "run_times": {"this_property": ["The learned potential PET-OMat, first guess at the structure, which DFT may not use (8 atoms): 9 s on 4 vCPUs (AMD EPYC).", "The learned potential PET-OMat, screening and relaxations of candidate slabs, 4 runs (at most 96 atoms): from 23 s (1 face) to 1.7 min (13 faces) on 16 vCPUs, summing to 3.7 min.", "r²SCAN relaxation in a fixed cell, 3 runs (spin-polarised, cell with vacuum): from 2.5 min (32 atoms, 50 k-points, 6 steps) to 6.1 min (32 atoms, 50 k-points, 8 steps) on 16 vCPUs (AMD EPYC), summing to 11 min.", "r²SCAN single point, 8 runs (spin-polarised): from 27 s (8 atoms, 2,142 k-points) to 4.1 min (32 atoms, 112 k-points, cell with vacuum) on 16 vCPUs (AMD EPYC), summing to 19 min.", "r²SCAN relaxation in a fixed cell, with its SCF unconverged, 3 runs (spin-polarised, cell with vacuum): from 21 min (32 atoms, 50 k-points) to 2.6 h (64 atoms, 25 k-points) on 16 vCPUs (AMD EPYC), summing to 4.5 h.", "r²SCAN relaxation in a fixed cell, out of memory (64 atoms, 25 k-points, spin-polarised, cell with vacuum): 9 s on 32 vCPUs (AMD EPYC).", "r²SCAN relaxation in a fixed cell (32 atoms, 50 k-points, spin-polarised, cell with vacuum, 6 steps): 65 min on 32 vCPUs (AMD EPYC).", "r²SCAN relaxation in a fixed cell (32 atoms, 50 k-points, spin-polarised, cell with vacuum, 10 steps): 54 min on 16 vCPUs (AMD EPYC).", "Together these used 130 vCPU-hours.", "These runs were for 6 cuts of its faces together."]}}